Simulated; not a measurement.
{"formula": "CdZnO2", "space_group": "R3m", "property": "elastic stiffness", "method": {"name": "r²SCAN, from the stresses under strains of about 1% with the atoms relaxed, at 0 K", "program": "dft", "known_error": "In our tests of r²SCAN on semiconductors and insulators without moments, the bulk modulus was typically 6% from the measured one (167 crystals), and the shear modulus 4%, mostly too high (57). The strained cells have tetrahedra with Blöchl's correction."}, "notes": ["The constants are the independent ones, in Voigt's notation, with x along a and y in the plane of a and b.", "The first three moduli are a polycrystal's, as Hill's means of Reuss's and Voigt's bounds, and they give the sound speeds and the Debye temperature. The hydrostatic bulk modulus is a single crystal's, in the limit of zero pressure. The minimum conductivity is Cahill's estimate of what vibrations alone would carry in the same solid fully disordered, at high temperature, and isn't the crystal's.", "An elastically stable crystal can still have unstable vibrations.", "The remaining notes are on the crystal's structure and ground state.", "The gap of an oxide of Zn, Cd, In or tetravalent Sn in r²SCAN is often half the real one."], "caution": "Some of these results are doubtful; see the notes after them.", "structure": {"cell": {"a": 3.363, "c": 17.013}, "sites": [["Cd", "3a", 0, 0, 0], ["Zn", "3a", 0, 0, 0.4973], ["O", "3a", 0, 0, 0.1288], ["O", "3a", 0, 0, 0.611]], "relaxed_in": "r²SCAN", "starting_structure": "a calculated one from the Alexandria database"}, "values": {"bulk_modulus_GPa": 121, "shear_modulus_GPa": 23.8, "young_modulus_GPa": 67.0, "poisson_ratio": 0.41, "elastically_stable": true, "elastic_constants_GPa": {"C11": 156, "C12": 92.3, "C13": 96.1, "C33": 221, "C44": 16.1, "C14": -11.4}, "density_g_per_cm3": 6.27, "hydrostatic_bulk_modulus_GPa": 119, "bulk_modulus_bounds_GPa": [119, 122], "shear_modulus_bounds_GPa": [18.3, 29.3], "universal_anisotropy_index": 3.0, "bulk_over_shear_modulus": 5.07, "young_moduli_along_x_y_z_GPa": [73.3, 73.3, 146], "linear_compressibilities_along_x_y_z_per_TPa": [3.44, 3.44, 1.53], "longitudinal_sound_speed_km_per_s": 4.93, "transverse_sound_speed_km_per_s": 1.95, "mean_sound_speed_km_per_s": 2.21, "debye_temperature_K": 273, "minimum_lattice_thermal_conductivity_W_per_m_K": 0.85}, "ground_state": {"method": "r²SCAN", "program": "dft", "energy_above_hull_meV_per_atom": 100, "magnetic_order": "none"}, "notes_on_the_results": {"notes": ["The crystal is so anisotropic that its polycrystal's shear modulus, and what follows from that, is only a rough guide.", "The remaining notes are on the crystal's structure and ground state.", "Another structure of this formula, one from Alexandria in space group Pna2_1, lies 59 meV per atom below the crystal."]}, "run_times": {"this_property": ["r²SCAN relaxation in a fixed cell for the elastic constants, 4 runs (4 atoms, 22×22×22 k-mesh, 4 steps): 25 to 45 s each on 16 vCPUs, summing to 2.2 min."]}}